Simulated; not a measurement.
{"material": "amorphous Ba₀.₉Sc₀.₁O₁.₀₅ on 4H-SiC", "family": "amorphous insulators on GaN and silicon carbide", "design": {"channel": "4H-SiC", "host": "Ba", "guest": "Sc", "share": 0.1, "nitrogen": 0}, "what": "one cell of amorphous Ba₀.₉Sc₀.₁O₁.₀₅", "formula": "Ba40Sc4O46", "method": "Quenched from the melt with the learned potential PET-MAD, which also gave the vibrations, and relaxed with its cell in r²SCAN (our DFT code). The gap with vibrations is from one snapshot, so its difference from the gap at rest is noisy. A gap is at Γ. It passes over one filled level for every 20 anions, and up to as many empty ones that are spread over fewer than ten atoms. Our DFT code is version 0.2.0, and VASP is version 6.6.1, in our patched build r10. PET-MAD gives forces in two ways, as the gradient of its energy and by a quicker direct prediction, which needn't agree with it. This cell was quenched with the gradient, and the glasses in the method's own check against measurements with the direct forces. The optical permittivity is from r²SCAN in VASP.", "check_against_measurements": {"summary": "Barriers for holes were compared with 18 photoemission values from three groups, mostly of simple oxides on GaN. A change of insulator within one group's values was 0.63 eV off, against 1.03 eV for predicting no change, but among the metal oxides alone it was hardly better than predicting no change. Barriers for electrons failed the same check (1.6 eV off, no better than no change), and oxynitrides, the interface's own dipole and the other properties are unchecked.", "properties": {"barrier for holes": {"bar": "missed, with an error in a change of 0.63 eV, where 0.5 was allowed and predicting no change gives 1.03", "least_change_taken_as_resolved": "0.65 eV"}}, "failed": {"barrier for electrons": "an error in a change of 1.63 eV, against a bar of 0.50 and 1.60 for predicting no change"}}, "known_limit": "Against 12 measured cases on GaN and SiC, ten of this method's conduction edges were within about 0.8 eV, as often high as low. MgO's was about 3 eV too low, and that of an oxide of Al and Ti 1.5 eV too high. So a change in the barrier for electrons between insulators was no better than predicting none.", "caveats": ["By our own rule, a cell is partly crystallised if its cations' strongest Bragg peak is over half a perfect crystal's. Glassy ones have 0.15 to 0.4 of it, and some lie between.", "The hybrid's gaps of these glasses can miss those of real films by about 2 eV either way. Silica's is 9.9 eV against a measured 8.9 (Afanas'ev and Stesmans, 2000), and MgO's barriers on GaN are 2.3 eV for holes and 0.1 for electrons, against a measured 1.2 and 2.8 (Supardan and colleagues, 2019)."], "quench_ps": 13.8, "partly_crystallised": false, "density_g_cm3": 5.104, "optical_permittivity_zz": 3.63, "gap_ev": {"r2scan": 2.677, "hse06": 3.542, "dielectric_dependent_pbe0": 4.468, "dielectric_dependent_pbe0_with_vibrations": 4.22}, "cations": {"Ba": {"anions_around": 4.7, "median_bond_angstrom": 2.644}, "Sc": {"anions_around": 4.0, "median_bond_angstrom": 1.98}}, "largest_force_left_ev_angstrom": 0.091, "structure_from_learned_potential": {"lattice_angstrom": [[12.887, 0.0, 0.0], [0.0, 12.887, 0.0], [0.0, 0.0, 12.887]], "sites_fractional": [["O", 0.2482, 0.2931, 0.7219], ["O", 0.427, 0.4819, 0.3242], ["Ba", 0.5289, 0.5636, 0.1927], ["Ba", 0.818, 0.7158, 0.7185], ["O", 0.49, 0.9474, 0.9785], ["Ba", 0.237, 0.098, 0.7006], ["Ba", 0.6892, 0.9207, 0.9282], ["Ba", 0.8679, 0.0984, 0.0173], ["Sc", 0.9801, 0.9407, 0.8053], ["Ba", 0.4354, 0.1552, 0.4299], ["O", 0.9194, 0.5357, 0.7794], ["Ba", 0.5508, 0.5461, 0.9139], ["O", 0.469, 0.0227, 0.2786], ["Ba", 0.9118, 0.9788, 0.2663], ["Ba", 0.329, 0.5204, 0.6615], ["Ba", 0.8515, 0.2414, 0.4623], ["O", 0.6724, 0.5039, 0.3263], ["O", 0.2124, 0.7317, 0.9893], ["O", 0.1855, 0.4782, 0.2306], ["Ba", 0.2769, 0.7558, 0.8012], ["Ba", 0.8999, 0.4452, 0.9858], ["O", 0.7724, 0.0497, 0.4117], ["O", 0.4278, 0.6468, 0.7928], ["O", 0.2554, 0.2023, 0.3584], ["O", 0.9556, 0.6362, 0.431], ["Ba", 0.5502, 0.7162, 0.6587], ["O", 0.5836, 0.3977, 0.7998], ["O", 0.2638, 0.2112, 0.0875], ["O", 0.702, 0.5909, 0.6056], ["Ba", 0.7601, 0.6532, 0.4223], ["O", 0.7557, 0.2404, 0.6178], ["O", 0.9901, 0.3197, 0.5779], ["O", 0.0707, 0.0659, 0.7855], ["O", 0.9685, 0.6471, 0.076], ["Ba", 0.0348, 0.6796, 0.876], ["Ba", 0.0036, 0.5496, 0.2539], ["O", 0.4334, 0.6442, 0.5272], ["O", 0.586, 0.0998, 0.8337], ["O", 0.3373, 0.1128, 0.8719], ["Ba", 0.3061, 0.3088, 0.9359], ["Ba", 0.4717, 0.8358, 0.3669], ["O", 0.0147, 0.0944, 0.1437], ["O", 0.7043, 0.1743, 0.1104], ["Ba", 0.6584, 0.0193, 0.2234], ["Ba", 0.0096, 0.5253, 0.5775], ["Ba", 0.3311, 0.3466, 0.2348], ["O", 0.5832, 0.9055, 0.5545], ["O", 0.1155, 0.3843, 0.98], ["Ba", 0.0131, 0.8089, 0.5032], ["Ba", 0.651, 0.2601, 0.9369], ["Ba", 0.4581, 0.2726, 0.7094], ["O", 0.4116, 0.4564, 0.043], ["Ba", 0.2039, 0.3179, 0.5121], ["Ba", 0.7314, 0.3687, 0.1975], ["Ba", 0.2228, 0.0079, 0.3149], ["O", 0.4753, 0.1013, 0.6214], ["O", 0.8381, 0.0072, 0.7993], ["Ba", 0.2288, 0.5417, 0.0439], ["O", 0.8207, 0.8279, 0.5352], ["Ba", 0.0804, 0.8197, 0.1112], ["Ba", 0.7816, 0.6988, 0.0679], ["Ba", 0.2891, 0.6063, 0.3725], ["Ba", 0.6816, 0.0699, 0.668], ["Ba", 0.7539, 0.4268, 0.7073], ["Ba", 0.0925, 0.4031, 0.79], ["Ba", 0.4097, 0.0837, 0.1065], ["O", 0.7874, 0.9223, 0.1], ["O", 0.6745, 0.8346, 0.3443], ["Sc", 0.4548, 0.0188, 0.8491], ["Ba", 0.9214, 0.1962, 0.7393], ["O", 0.0621, 0.8882, 0.3283], ["Ba", 0.3756, 0.8064, 0.0685], ["O", 0.4076, 0.7145, 0.2332], ["O", 0.7107, 0.5007, 0.051], ["O", 0.8398, 0.279, 0.8913], ["O", 0.258, 0.9501, 0.1226], ["Ba", 0.541, 0.4746, 0.4764], ["Sc", 0.7173, 0.9122, 0.4657], ["O", 0.7164, 0.7335, 0.8862], ["O", 0.4142, 0.3319, 0.5362], ["O", 0.0159, 0.9033, 0.9474], ["Ba", 0.0853, 0.2808, 0.1648], ["O", 0.0057, 0.8115, 0.7227], ["O", 0.92, 0.3872, 0.1886], ["Ba", 0.1557, 0.0576, 0.9917], ["Sc", 0.442, 0.9576, 0.599], ["O", 0.3395, 0.9659, 0.4886], ["O", 0.1781, 0.5733, 0.7844], ["O", 0.3993, 0.915, 0.7415], ["O", 0.1902, 0.5105, 0.5222]]}, "structure_after_r2scan": {"lattice_angstrom": [[13.087, -0.469, 0.349], [-0.469, 12.764, -0.615], [0.349, -0.615, 12.537]], "sites_fractional": [["O", 0.2009, 0.2831, 0.7349], ["O", 0.4987, 0.3277, 0.2801], ["Ba", 0.4988, 0.5292, 0.1895], ["Ba", 0.797, 0.7184, 0.7332], ["O", 0.4988, 0.9783, 0.9954], ["Ba", 0.2326, 0.0919, 0.7421], ["Ba", 0.6872, 0.9374, 0.9421], ["Ba", 0.89, 0.1249, 0.0213], ["Sc", 0.9833, 0.9637, 0.786], ["Ba", 0.4393, 0.158, 0.4282], ["O", 0.8929, 0.5498, 0.7789], ["Ba", 0.5567, 0.5696, 0.8845], ["O", 0.4649, 0.9959, 0.266], ["Ba", 0.9302, 0.996, 0.272], ["Ba", 0.3151, 0.4467, 0.654], ["Ba", 0.8204, 0.2393, 0.4572], ["O", 0.7441, 0.4002, 0.4195], ["O", 0.215, 0.7545, 0.9717], ["O", 0.1673, 0.526, 0.2532], ["Ba", 0.2879, 0.7286, 0.7808], ["Ba", 0.8474, 0.4974, 0.996], ["O", 0.7684, 0.0248, 0.4025], ["O", 0.428, 0.6114, 0.7416], ["O", 0.2606, 0.1666, 0.38], ["O", 0.968, 0.6485, 0.4569], ["Ba", 0.531, 0.6943, 0.5986], ["O", 0.618, 0.3876, 0.8213], ["O", 0.3013, 0.2693, 0.121], ["O", 0.6853, 0.5911, 0.6047], ["Ba", 0.782, 0.6147, 0.4274], ["O", 0.7341, 0.2116, 0.6414], ["O", 0.9614, 0.3158, 0.5729], ["O", 0.0427, 0.0437, 0.6662], ["O", 0.9487, 0.6881, 0.0564], ["Ba", 0.0308, 0.6793, 0.8532], ["Ba", 0.0119, 0.6393, 0.2512], ["O", 0.4564, 0.6008, 0.4241], ["O", 0.5949, 0.0723, 0.8075], ["O", 0.3719, 0.1388, 0.887], ["Ba", 0.3257, 0.3407, 0.9452], ["Ba", 0.4875, 0.8079, 0.3372], ["O", 0.0065, 0.149, 0.1735], ["O", 0.6964, 0.1844, 0.1052], ["Ba", 0.6611, 0.0401, 0.228], ["Ba", 0.0382, 0.5102, 0.5682], ["Ba", 0.2977, 0.3547, 0.3117], ["O", 0.572, 0.9008, 0.5293], ["O", 0.1498, 0.4125, 0.9951], ["Ba", 0.9948, 0.8396, 0.521], ["Ba", 0.6856, 0.2434, 0.9141], ["Ba", 0.5224, 0.2342, 0.7046], ["O", 0.4166, 0.5128, 0.0172], ["Ba", 0.1416, 0.236, 0.5344], ["Ba", 0.726, 0.3708, 0.2139], ["Ba", 0.2412, 0.9639, 0.3348], ["O", 0.3932, 0.0767, 0.6045], ["O", 0.8414, 0.0155, 0.8145], ["Ba", 0.2471, 0.5897, 0.0754], ["O", 0.7972, 0.8275, 0.543], ["Ba", 0.0804, 0.8607, 0.0678], ["Ba", 0.7643, 0.738, 0.1094], ["Ba", 0.2724, 0.6374, 0.3977], ["Ba", 0.713, 0.017, 0.6574], ["Ba", 0.7589, 0.4282, 0.6773], ["Ba", 0.0701, 0.403, 0.8276], ["Ba", 0.45, 0.154, 0.1328], ["O", 0.8009, 0.9497, 0.1147], ["O", 0.6932, 0.7797, 0.3196], ["Sc", 0.4587, 0.0177, 0.8578], ["Ba", 0.9165, 0.1977, 0.7229], ["O", 0.0549, 0.8636, 0.305], ["Ba", 0.3738, 0.8499, 0.0817], ["O", 0.3628, 0.7033, 0.2213], ["O", 0.6781, 0.5303, 0.1104], ["O", 0.8795, 0.2958, 0.9053], ["O", 0.2408, 0.9718, 0.1383], ["Ba", 0.555, 0.4386, 0.4555], ["Sc", 0.7118, 0.8827, 0.442], ["O", 0.6927, 0.743, 0.9149], ["O", 0.4521, 0.3219, 0.5637], ["O", 0.0594, 0.0075, 0.9166], ["Ba", 0.0611, 0.3626, 0.1687], ["O", 0.9824, 0.813, 0.7322], ["O", 0.9065, 0.4627, 0.1804], ["Ba", 0.1773, 0.1209, 0.0607], ["Sc", 0.4255, 0.9305, 0.5921], ["O", 0.3398, 0.8412, 0.49], ["O", 0.155, 0.5659, 0.734], ["O", 0.4055, 0.9005, 0.7461], ["O", 0.203, 0.4233, 0.4946]]}, "run_times": ["r²SCAN and HSE06 on the channel's crystal in our DFT code (8 atoms): 8 s on 16 vCPUs (Intel Xeon).", "melt and quench of the insulator on the channel with PET-MAD, 10 runs (264 atoms): 833 to 2,689 s each on 16 vCPUs (AMD EPYC, Intel Xeon).", "r²SCAN relaxation of the stack in our DFT code, 10 runs (360 atoms): 315 to 675 s each on 16 vCPUs (AMD EPYC, Intel Xeon).", "melt, quench and vibrations of the glass with PET-MAD, on its energy's gradient, 6 runs (90 atoms): 1,286 to 1,392 s each on 4 vCPUs (Intel Xeon).", "r²SCAN relaxation of the glass in our DFT code, 6 runs (90 atoms): 200 to 853 s each on 16 vCPUs (AMD EPYC).", "levels of the glass in our DFT code, once with HSE06 and twice with dielectric-dependent PBE0, 6 runs (90 atoms): 302 to 544 s each on 16 vCPUs (AMD EPYC, Intel Xeon)."]}